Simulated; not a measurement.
{"material": "amorphous B₅₄Al₂₆Ca₂₀ oxide", "family": "silicate glasses and oxynitrides", "design": {"base": "B", "second": "Al", "second_percent": 26, "third": "Ca", "third_percent": 20, "fourth": null, "fourth_percent": 0, "nitrogen": 0}, "nominal_atomic_percent": {"Al": 10.83, "B": 22.5, "Ca": 8.33, "O": 58.33}, "method": "One cell of this glass, which learned potentials quenched from the melt and DFT then relaxed. One cell's values scatter about the glass's. Springs kept the hot anions from pairing. So fast a quench leaves more disorder than a real glass has, and the composition may really crystallise or unmix. VASP then calculated the cells in r²SCAN+rVV10 at one k-point, without spin. A cell counts as relaxed if no force is over 0.15 eV/Å. A learned potential proposes how the ions follow a strain or a field, and directions in which it slides are pinned. That can leave one cell's modulus a fifth too high. The moduli are Voigt's averages, an upper bound. Neighbours are counted within 1.32 times the cation's usual distance to its three nearest anions, and their means are over the cations. The mean bond length averages each kind of bond's median. The formation energy is from the elements' crystals and molecules, whose runs had their own cutoff and k-meshes, with no correction. The electrons' responses are plain r²SCAN's. The spectrum is of independent electrons on a finer mesh, with the empty bands raised by HSE06's shift. Tauc's line is fitted where α is 30,000 to 200,000 per cm, and no gap is given where it ends well below the cells' lowest transitions. The index is at 633 nm, from ε∞ in a finite field, with that spectrum's dispersion.", "check_against_measurements": {"summary": "Against measurements on dense films and bulk glasses of oxides and oxynitrides, this method's mean error, and its root-mean-square error in a change, were: density 1% low and 5% (45 cases); Young's modulus 18% low and 21% (29 cases); index 1% high and 3% (34 cases); dielectric constant κ 3% low and 37% (76 cases); Tauc gap 13% low and 23% (31 cases, and 1 with no value). Over amorphous materials of all sorts, they were 1% high and 2% for 50 bond lengths, and 1% high and 13% for 53 coordination numbers. No formation energy or thermal conductivity was compared.", "properties": {"density": {"bar": "met", "least_change_taken_as_resolved": "12%"}, "Young's modulus": {"bar": "missed, with an error in a change of 21% (23% among films), against a bar of 11% and 64% for predicting no change", "least_change_taken_as_resolved": "26%"}, "refractive index": {"bar": "missed, with an error in a change of 4.1% among films, against a bar of 3.5% and 19% for predicting no change", "least_change_taken_as_resolved": "7%"}, "dielectric constant κ": {"bar": "missed, with an error in a change of 37% (45% among films), against a bar of 15% and 90% for predicting no change", "least_change_taken_as_resolved": "57%"}, "Tauc gap": {"bar": "missed, with an error in a change of 23%, against a bar of 9% and 39% for predicting no change", "least_change_taken_as_resolved": "26%"}, "mean bond length": {"bar": "missed, with an error in a change of 2.7% among films, against a bar of 2% and 22% for predicting no change", "least_change_taken_as_resolved": "4%"}, "mean coordination number": {"bar": "missed, with an error in a change of 13% (15% among films), against a bar of 10% and 69% for predicting no change", "least_change_taken_as_resolved": "17%"}}}, "atoms_in_the_cell": {"Al": 11, "B": 23, "Ca": 9, "O": 60}, "density_g_per_cm3": 2.41, "mean_coordination": 4.209, "mean_bond_length_angstrom": 1.853, "formation_energy_ev_per_atom": -2.917, "static_dielectric_constant": 6.733, "refractive_index": 1.568, "tauc_gap_ev": 6.957, "electronic_dielectric_constant": 2.424, "hse06_gap_between_levels_at_gamma_ev": 6.081, "failures": ["It gave no elastic constants. They came out unstable, which this method's noise can cause."], "structure_from_the_learned_potential": {"cubic_cell_side_angstrom": 10.844, "positions_angstrom": {"Al": [[3.523, 2.879, 4.137], [9.482, 3.755, 0.558], [7.902, 8.468, 6.217], [0.844, 5.829, 3.333], [1.006, 0.852, 4.843], [9.518, 2.538, 6.081], [2.692, 7.402, 5.544], [6.335, 10.322, 1.584], [3.978, 3.597, 10.145], [2.67, 6.595, 0.364], [4.361, 0.537, 10.388]], "B": [[8.179, 10.758, 6.275], [9.11, 6.639, 2.059], [8.753, 4.981, 7.522], [7.865, 6.283, 4.238], [4.951, 7.832, 0.988], [5.431, 8.589, 7.079], [2.333, 9.485, 1.071], [3.622, 8.421, 3.016], [8.373, 6.377, 10.545], [0.45, 3.668, 9.156], [2.248, 5.2, 8.803], [0.266, 10.437, 2.314], [1.63, 9.662, 6.911], [4.439, 0.044, 7.465], [5.859, 1.318, 3.246], [9.148, 0.962, 10.517], [2.861, 4.639, 1.801], [4.09, 4.957, 6.055], [8.913, 9.137, 1.971], [9.081, 7.166, 8.462], [10.108, 3.684, 3.546], [6.618, 5.171, 6.127], [6.862, 4.39, 10.554]], "Ca": [[8.751, 0.75, 3.658], [1.273, 0.668, 10.011], [6.871, 9.707, 9.412], [10.498, 8.344, 4.589], [2.176, 2.574, 7.143], [3.037, 8.651, 9.117], [3.91, 10.632, 4.742], [7.323, 3.803, 2.924], [5.343, 5.974, 8.656]], "O": [[2.157, 8.374, 6.91], [6.234, 7.932, 6.208], [9.183, 3.088, 4.409], [1.15, 4.576, 8.281], [1.615, 10.327, 8.082], [5.477, 10.827, 3.077], [5.405, 4.687, 6.49], [5.67, 3.995, 10.072], [7.684, 3.669, 0.475], [8.509, 7.906, 1.712], [8.072, 5.955, 2.931], [1.334, 6.857, 4.635], [8.339, 1.238, 6.06], [1.241, 10.112, 5.628], [10.192, 9.39, 2.492], [8.452, 7.274, 4.914], [5.137, 2.206, 3.982], [3.425, 1.99, 10.221], [2.054, 5.77, 1.995], [2.87, 9.415, 2.451], [5.271, 8.17, 8.364], [4.41, 7.073, 10.829], [5.939, 0.461, 0.224], [10.328, 6.7, 2.734], [3.263, 4.684, 0.488], [7.22, 5.698, 10.152], [9.449, 5.845, 8.301], [8.079, 10.202, 1.891], [0.409, 4.254, 3.947], [8.7, 9.864, 5.286], [10.667, 4.183, 10.232], [5.91, 8.763, 0.806], [9.672, 1.885, 0.361], [3.868, 1.052, 6.828], [9.199, 3.772, 7.221], [7.458, 5.414, 7.178], [3.441, 4.467, 8.688], [1.995, 8.223, 0.512], [9.076, 8.032, 7.462], [0.184, 0.531, 3.313], [7.474, 10.103, 7.212], [9.113, 5.873, 0.737], [8.83, 10.82, 9.832], [2.23, 6.38, 9.468], [4.755, 9.745, 6.657], [9.669, 3.678, 2.265], [0.639, 2.376, 8.862], [2.518, 1.526, 4.424], [6.957, 5.345, 4.813], [3.654, 6.191, 6.349], [3.362, 3.96, 5.515], [3.25, 3.762, 2.688], [3.145, 10.221, 0.087], [8.656, 7.494, 9.761], [3.637, 8.331, 4.377], [0.265, 1.899, 5.982], [1.088, 10.444, 1.249], [7.026, 1.673, 2.681], [4.733, 10.75, 8.788], [4.422, 7.59, 2.267]]}}, "structure_relaxed_by_dft": {"cubic_cell_side_angstrom": 10.874, "positions_angstrom": {"Al": [[3.527, 2.883, 4.149], [9.504, 3.725, 0.551], [7.913, 8.506, 6.232], [0.853, 5.873, 3.334], [1.015, 0.851, 4.861], [9.563, 2.56, 6.087], [2.695, 7.437, 5.556], [6.341, 10.323, 1.577], [3.98, 3.604, 10.16], [2.666, 6.596, 0.358], [4.363, 0.533, 10.416]], "B": [[8.199, 10.805, 6.296], [9.141, 6.668, 2.066], [8.807, 5.016, 7.534], [7.903, 6.303, 4.263], [4.967, 7.835, 0.992], [5.43, 8.602, 7.104], [2.341, 9.507, 1.067], [3.635, 8.453, 3.027], [8.403, 6.398, 10.573], [0.438, 3.668, 9.167], [2.251, 5.215, 8.816], [0.268, 10.467, 2.318], [1.631, 9.693, 6.935], [4.44, 0.034, 7.492], [5.882, 1.313, 3.267], [9.153, 0.93, 10.575], [2.862, 4.638, 1.803], [4.099, 4.979, 6.075], [8.924, 9.171, 1.974], [9.111, 7.211, 8.481], [10.158, 3.696, 3.536], [6.65, 5.198, 6.161], [6.881, 4.399, 10.585]], "Ca": [[8.793, 0.742, 3.666], [1.285, 0.666, 10.041], [6.868, 9.732, 9.432], [10.521, 8.373, 4.616], [2.186, 2.577, 7.165], [3.022, 8.669, 9.138], [3.94, 10.681, 4.761], [7.376, 3.826, 2.93], [5.364, 5.989, 8.699]], "O": [[2.165, 8.405, 6.926], [6.252, 7.947, 6.244], [9.24, 3.087, 4.404], [1.154, 4.577, 8.299], [1.62, 10.355, 8.112], [5.511, 10.842, 3.076], [5.42, 4.745, 6.517], [5.665, 4.024, 10.132], [7.709, 3.667, 0.468], [8.523, 7.934, 1.73], [8.12, 5.974, 2.954], [1.34, 6.902, 4.637], [8.392, 1.253, 6.085], [1.234, 10.146, 5.651], [10.198, 9.442, 2.506], [8.474, 7.308, 4.939], [5.12, 2.173, 4.001], [3.434, 1.99, 10.239], [2.079, 5.792, 2.01], [2.872, 9.442, 2.454], [5.262, 8.181, 8.391], [4.42, 7.049, 0.009], [5.936, 0.455, 0.236], [10.367, 6.745, 2.738], [3.219, 4.667, 0.473], [7.256, 5.703, 10.166], [9.502, 5.897, 8.297], [8.086, 10.239, 1.886], [0.425, 4.288, 3.929], [8.713, 9.901, 5.3], [10.65, 4.177, 10.228], [5.92, 8.773, 0.785], [9.697, 1.854, 0.379], [3.874, 1.047, 6.853], [9.264, 3.817, 7.203], [7.49, 5.419, 7.218], [3.452, 4.483, 8.704], [2.023, 8.235, 0.506], [9.087, 8.086, 7.483], [0.209, 0.528, 3.323], [7.469, 10.151, 7.22], [9.134, 5.904, 0.746], [8.819, 10.827, 9.883], [2.233, 6.394, 9.487], [4.756, 9.761, 6.681], [9.712, 3.681, 2.254], [0.649, 2.374, 8.883], [2.526, 1.525, 4.442], [7.002, 5.359, 4.842], [3.63, 6.206, 6.358], [3.397, 3.957, 5.535], [3.266, 3.764, 2.693], [3.149, 10.25, 0.084], [8.678, 7.517, 9.785], [3.642, 8.372, 4.394], [0.278, 1.911, 5.988], [1.078, 10.456, 1.239], [7.064, 1.696, 2.752], [4.731, 10.764, 8.819], [4.451, 7.634, 2.285]]}}, "run_times": ["melt and quench on the learned potential PET-MAD-S 1.6 (with VASP's single points, to correct its pressure), 6 runs (101 to 103 atoms): 5,490 to 7,942 s each on 4 vCPUs (AMD EPYC).", "r²SCAN+rVV10 relaxation in VASP, 6 runs (101 to 103 atoms): 253 to 1,242 s each on 16 vCPUs (AMD EPYC, Intel Xeon).", "r²SCAN response to a field in VASP, 4 runs (101 to 103 atoms): 1,097 to 1,628 s each on 16 vCPUs (AMD EPYC, Intel Xeon).", "r²SCAN+rVV10 force constants in VASP, 4 runs (101 to 103 atoms): 676 to 762 s each on 16 vCPUs (AMD EPYC, Intel Xeon).", "r²SCAN+rVV10 elastic constants in VASP, 5 runs (101 to 103 atoms): 796 to 1,305 s each on 16 vCPUs (AMD EPYC, Intel Xeon).", "HSE06 levels in VASP, 4 runs (101 to 103 atoms): 140 to 262 s each on 16 vCPUs (AMD EPYC).", "r²SCAN optical spectrum in VASP, 4 runs (101 to 103 atoms): 348 to 494 s each on 16 vCPUs (AMD EPYC, Intel Xeon).", "r²SCAN+rVV10 elastic constants in VASP, with no result: 914 s on 16 vCPUs (AMD EPYC)."]}